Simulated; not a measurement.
{"subject": "A step of wet etching: the In–O bond of In(OH)₂(H₂O)–OIn(OH)₂(H₂O), attacked in water by oxalic acid, with 3 further water molecules", "context": "The cluster is a free molecule that stands for one site of In₂O₃, with no lattice to hold it. A metal starts with at most four neighbours here, fewer than it has in many solids, and so may react far more easily than its film. Its levels include its uptake of water, which is taken to be fast, so they aren't like for like with a nonmetal's. It can take up only the case's own few waters, which it shares with any second metal, so it may still have too few. The etchant is met in oxalic acid. Clusters and etchants are crossed systematically, so this needn't be a workable etch, and one step's rate isn't a film's etch rate.", "cluster_smiles": "[OH][In]([OH])(<-[OH2])[O:2][In:1]([OH])([OH])<-[OH2]", "etchant_smiles": "[OH:3]C(=O)C(O)=O", "numbered_atoms": "1 is the centre, 2 leaves it, and 3 or an atom like it attacks. Protons on N, O, S and halogens are free to move, so the names are of the starting forms.", "total_charge": 0, "method": {"search": "A learned potential (OrbMol-v2), with a correction for the solvent that we fitted to DFT, searched at random for the complexes, intermediates and saddles, with protons passing directly or by way of the other molecules. It kept only paths on which the named etchant breaks the named bond, though a water may bind the centre too, and which leave the cluster's other bonds whole. So an attack by another of the molecules, on another bond or on a capping group may be faster. It also left out structures with a further bridge to a metal, which can be much lower. Most of that search ran on a quicker network that we taught to copy the potential, which then refined the lowest. A second search tried more of the waters on each metal, and other ways of sharing them and their protons, at the minima and saddles of the likelier paths, and a third did so again at those that then seemed to decide the barrier. DFT converged those that seemed clearly lower, and ωB97M-V chose among them. B3LYP-D4 binds each of a metal's ligands about 10 kJ/mol more weakly than ωB97M-V. That, and its liking for H₃O⁺, were then allowed for in choosing those forms, the paths and the side wells. All structures are closed shells, so no path by way of radicals, or of the solid's own electrons and holes, was searched.", "structures_and_vibrations": "B3LYP-D4 in PySCF, in a C-PCM continuum of water with SMD's radii (but at least 2 Å for metals), then converged the lowest candidates, followed each saddle downhill to both its ends by relaxations in short steps, and gave the vibrations, by differences of its forces. Its basis is def2-SVP on H to F, and def2-TZVP on heavier atoms without the main groups' f functions, with diffuse functions on N, chalcogens and halogens. Every structure, vibration and energy here is from DFT or beyond. ", "energies": "Final energies are single points by PySCF, in the def2-TZVPD basis with density fitting, in SMD's continuum of water at 25 °C, with SMD18's radii for Br and I and at least 2 Å for each metal. Elements past Kr have def2's scalar-relativistic core potentials, and there is no other relativity, no spin–orbit coupling and no counterpoise correction. The second continuum is C-PCM, with 1.2 times the van der Waals radii (1.32 Å for H, and at least 2.4 Å for metals) and no surface tensions. The values in a vacuum are on the same structures. There most ions with two or more negative charges don't bind their last electrons, which only the basis holds in. CCSD(T) is a composite estimate of its basis limit in a vacuum, with ωB97M-V's solvation energy added: Hartree–Fock in quadruple zeta, MP2's correlation extrapolated from triple and quadruple zeta (both by PySCF), and Psi4's DLPNO-CCSD(T) less its local MP2 in triple zeta, with its normal cut-offs, but for a tight one on pairs and looser ones on triples. The bases are jun-cc-pV(n+d)Z for H, B to F and Al to Cl, cc-pwCVnZ for the d block, and aug-cc-pwCVnZ less its highest diffuse shell for the heavier p block, with core potentials from Cu on. The d block's outer cores and the heavier p block's d shells are correlated, and other cores are frozen. On 14 small reactions of ours, the local approximation was 0.014 eV (0.6% of their mean size) from canonical CCSD(T) on average, and at most 0.04 eV (3%), and bound every complex a little too weakly.", "charges_and_bond_orders": "Charges, Wiberg's bond orders (both in intrinsic atomic orbitals) and frontier levels are ωB97M-V's in SMD. Atoms are numbered by their lines in that point's own structure, and angles are in degrees.", "free_energies": "A free energy adds to each method's energy the zero-point and thermal terms of a rigid rotor and harmonic oscillator, with Grimme's free-rotor entropy for soft modes, at 1 mol/L. Each state is the lowest arrangement that was found for it, with no symmetry number or entropy of conformers, so values are for one bond. Changes of conformer and of hydrogen bonds, the moves of protons away from an intermediate's centre or within the reactants' and products' complexes, and a metal's uptake of water are all taken to be fast.", "barriers_and_rates": "The barrier is the largest rise in free energy along the path, from the separate reactants, their complex, or any intermediate that is reached before that rise's top. B3LYP-D4, with estimated thermal terms, judges which minima off the path are so reached. But where such a minimum seemed deep enough to raise the barrier, and its way in lay within about 30 kJ/mol of that top, ωB97M-V at 25 °C settles it for all methods. Every method's barrier is along the path that is lowest by ωB97M-V, which needn't be its own lowest. Rates are Eyring's, with no tunnelling or recrossing. The continuum is that of pure water at 25 °C at every temperature, which is a rough stand-in for a hot or concentrated bath, and its own entropy is counted in the energy. Bringing molecules together costs a gas's entropy here, so a barrier from the separate reactants probably grows too fast with temperature, by roughly 15 kJ/mol in 100 K, and these rates give no reliable activation energy."}, "known_errors": "These calculations missed their check against measurements, in every method. On 31 measured rates of molecules in water, ωB97M-V's barriers are 13 kJ/mol (17%) off on average, which is over a hundredfold in rate. It orders 49 of 53 clearly different pairs of molecules' rates rightly, but its differences are about as far off as the measured ones are large. Against 19 etch rates of Si, Ge and their compounds, each taken as one site's barrier, it's 27 kJ/mol (30%) off, and orders only 16 of 21 clear pairs rightly, so it doesn't predict selectivities. Its 22 activation energies are 30 kJ/mol (51%) too low on average. No molecule tested an oxidation, fluoride's attack on Si, or any bond of Si or Ge but Si–O, and nothing tested HfO₂, ZrO₂, a low-k film or any III–V compound but AlN. For metals, ωB97M-V's barriers are 15 kJ/mol (29%) too low on average for eight exchanges on dissolved Al and Ga. Against nine etch rates of metals' oxides they are 44 (54%) too low, and order only 8 of 14 clear pairs rightly. In our own tests, three new searches in place of the one, with an earlier and less thorough way of following them up, moved 102 barriers by 4 kJ/mol (6%) on average, 13 of them by over 10, and by at most 26. Converging and vibrating the structures again in a triple-zeta basis on every atom moved 21 smaller cases' barriers by 1.2 kJ/mol (1.4%) on average, and by at most 4. The forces leave out the grid's response. Adding it, on a finer grid, moved 34 structures' free energies by 0.3 kJ/mol on average (0.4% of a typical barrier), and by at most 3.", "separate_reactants": {"about": "The zero of every level is the cluster alone at 1 mol/L, and the etchant together with its waters at 1 mol/L, each in the continuum. The cluster's form has OH(In) and OH(In)(In) in place of the named form's O(In)(In) and OH₂(In), since none was found that is clearly lower by ωB97M-V. Its metal has taken up no more water there, so the other levels include any that it then binds.", "cluster": {"centre": "In6", "centre's_charge": 1.66, "centre's_neighbours": [{"atoms": "In6–O5", "group": "OH(In), which leaves", "length_ang": 2.16, "bond_order": 0.38, "charge": -0.91, "hydrogen_bonds_accepted": 0}, {"atoms": "In6–O7", "group": "OH", "length_ang": 2.063, "bond_order": 0.56, "charge": -0.96, "hydrogen_bonds_accepted": 1, "angle_from_the_leaving_atom": 94}, {"atoms": "In6–O8", "group": "OH", "length_ang": 2.091, "bond_order": 0.5, "charge": -0.92, "hydrogen_bonds_accepted": 1, "angle_from_the_leaving_atom": 99}, {"atoms": "In6–O9", "group": "OH", "length_ang": 2.041, "bond_order": 0.64, "charge": -0.98, "hydrogen_bonds_accepted": 0, "angle_from_the_leaving_atom": 112}], "highest_filled_eV": -10.6, "lowest_empty_eV": -0.136}, "etchant_with_its_waters": {"molecules": "C₂H₂O₄ + 3 H₂O", "highest_filled_eV": -10.812, "imaginary_modes_counted_as_real_per_cm": ["71i"]}}, "mechanism": "binding first: the metal takes a new group, beside its waters or in place of one, and the bond breaks afterwards", "lowest_path_found": [{"point": "the reactants' complex", "molecules": "In₂H₁₆O₁₀²⁺ + C₂O₄²⁻", "free_energy_at_25_C_kJ_per_mol": {"ωB97M-V": -110.7, "PBE0-D3(BJ)": -101.5, "r²SCAN-D4": -121.6, "LC-ωPBE-D3(BJ)": -105.9, "ωB97M-V in C-PCM": -105.6}, "energy_without_thermal_terms_by_ωB97M-V_kJ_per_mol": -190.6, "centre": "In6", "centre's_charge": 1.62, "centre's_neighbours": [{"atoms": "In6–O5", "group": "OH(In), which leaves", "length_ang": 2.163, "bond_order": 0.4, "charge": -0.9, "hydrogen_bonds_accepted": 0}, {"atoms": "In6–O7", "group": "OH₂", "length_ang": 2.278, "bond_order": 0.27, "charge": -0.71, "hydrogen_bonds_accepted": 0, "angle_from_the_leaving_atom": 95}, {"atoms": "In6–O8", "group": "OH", "length_ang": 2.091, "bond_order": 0.5, "charge": -0.91, "hydrogen_bonds_accepted": 1, "angle_from_the_leaving_atom": 97}, {"atoms": "In6–O9", "group": "OH₂", "length_ang": 2.225, "bond_order": 0.32, "charge": -0.73, "hydrogen_bonds_accepted": 0, "angle_from_the_leaving_atom": 89}, {"atoms": "In6–O17", "group": "OH₂", "length_ang": 2.286, "bond_order": 0.27, "charge": -0.71, "hydrogen_bonds_accepted": 0, "angle_from_the_leaving_atom": 171}, {"atoms": "In6–O18", "group": "OH₂", "length_ang": 2.192, "bond_order": 0.35, "charge": -0.77, "hydrogen_bonds_accepted": 0, "angle_from_the_leaving_atom": 93}], "imaginary_modes_counted_as_real_per_cm": ["36i"]}, {"point": "saddle 1", "what": "Between the two ends of its descents, In6–O14 forms.", "unstable_mode_per_cm": "57i", "that_mode_mostly_changes": ["In6–O14"], "free_energy_at_25_C_kJ_per_mol": {"ωB97M-V": -90.4, "PBE0-D3(BJ)": -73.7, "r²SCAN-D4": -98.4, "LC-ωPBE-D3(BJ)": -81.9, "ωB97M-V in C-PCM": -85.7}, "energy_without_thermal_terms_by_ωB97M-V_kJ_per_mol": -166.2, "centre": "In6", "centre's_charge": 1.56, "centre's_neighbours": [{"atoms": "In6–O5", "group": "OH(In), which leaves", "length_ang": 2.137, "bond_order": 0.39, "charge": -0.9, "hydrogen_bonds_accepted": 0}, {"atoms": "In6–O7", "group": "OH", "length_ang": 2.115, "bond_order": 0.46, "charge": -0.92, "hydrogen_bonds_accepted": 1, "angle_from_the_leaving_atom": 92}, {"atoms": "In6–O8", "group": "OH", "length_ang": 2.057, "bond_order": 0.6, "charge": -0.99, "hydrogen_bonds_accepted": 0, "angle_from_the_leaving_atom": 148}, {"atoms": "In6–O9", "group": "OH₂", "length_ang": 2.214, "bond_order": 0.33, "charge": -0.78, "hydrogen_bonds_accepted": 0, "angle_from_the_leaving_atom": 98}, {"atoms": "In6–O14", "group": "O(C)", "length_ang": 2.678, "bond_order": 0.15, "charge": -0.66, "hydrogen_bonds_accepted": 0, "angle_from_the_leaving_atom": 66}, {"atoms": "In6–O17", "group": "OH₂", "length_ang": 2.343, "bond_order": 0.23, "charge": -0.72, "hydrogen_bonds_accepted": 0, "angle_from_the_leaving_atom": 82}]}, {"point": "intermediate 1", "what": "an intermediate with the bond whole, and a new group other than water on the metal", "molecules": "In₂C₂H₁₆O₁₄", "free_energy_at_25_C_kJ_per_mol": {"ωB97M-V": -119.7, "PBE0-D3(BJ)": -98.1, "r²SCAN-D4": -127.1, "LC-ωPBE-D3(BJ)": -108.6, "ωB97M-V in C-PCM": -127.5}, "energy_without_thermal_terms_by_ωB97M-V_kJ_per_mol": -195.9, "centre": "In6", "centre's_charge": 1.56, "centre's_neighbours": [{"atoms": "In6–O5", "group": "OH(In), which leaves", "length_ang": 2.167, "bond_order": 0.38, "charge": -0.9, "hydrogen_bonds_accepted": 0}, {"atoms": "In6–O3", "group": "OH₂", "length_ang": 2.312, "bond_order": 0.25, "charge": -0.71, "hydrogen_bonds_accepted": 0, "angle_from_the_leaving_atom": 85}, {"atoms": "In6–O8", "group": "OH₂", "length_ang": 2.304, "bond_order": 0.26, "charge": -0.71, "hydrogen_bonds_accepted": 0, "angle_from_the_leaving_atom": 164}, {"atoms": "In6–O12", "group": "O(C)", "length_ang": 2.192, "bond_order": 0.36, "charge": -0.67, "hydrogen_bonds_accepted": 0, "angle_from_the_leaving_atom": 94}, {"atoms": "In6–O16", "group": "OH", "length_ang": 2.119, "bond_order": 0.46, "charge": -0.93, "hydrogen_bonds_accepted": 1, "angle_from_the_leaving_atom": 102}, {"atoms": "In6–O17", "group": "OH", "length_ang": 2.123, "bond_order": 0.45, "charge": -0.93, "hydrogen_bonds_accepted": 1, "angle_from_the_leaving_atom": 91}]}, {"point": "saddle 2", "what": "Between the two ends of its descents, In6–O15 forms.", "unstable_mode_per_cm": "87i", "that_mode_mostly_changes": ["In6–O15"], "free_energy_at_25_C_kJ_per_mol": {"ωB97M-V": -108.6, "PBE0-D3(BJ)": -92.0, "r²SCAN-D4": -113.2, "LC-ωPBE-D3(BJ)": -100.3, "ωB97M-V in C-PCM": -115.5}, "energy_without_thermal_terms_by_ωB97M-V_kJ_per_mol": -189.6, "centre": "In6", "centre's_charge": 1.58, "centre's_neighbours": [{"atoms": "In6–O5", "group": "OH(In), which leaves", "length_ang": 2.14, "bond_order": 0.4, "charge": -0.89, "hydrogen_bonds_accepted": 0}, {"atoms": "In6–O7", "group": "OH₂", "length_ang": 2.28, "bond_order": 0.27, "charge": -0.72, "hydrogen_bonds_accepted": 0, "angle_from_the_leaving_atom": 137}, {"atoms": "In6–O8", "group": "OH", "length_ang": 2.119, "bond_order": 0.44, "charge": -0.87, "hydrogen_bonds_accepted": 2, "angle_from_the_leaving_atom": 91}, {"atoms": "In6–O9", "group": "OH", "length_ang": 2.065, "bond_order": 0.59, "charge": -1.0, "hydrogen_bonds_accepted": 0, "angle_from_the_leaving_atom": 115}, {"atoms": "In6–O12", "group": "O(C)", "length_ang": 2.201, "bond_order": 0.35, "charge": -0.66, "hydrogen_bonds_accepted": 0, "angle_from_the_leaving_atom": 90}, {"atoms": "In6–O15", "group": "O(C)", "length_ang": 2.84, "bond_order": 0.08, "charge": -0.64, "hydrogen_bonds_accepted": 2, "angle_from_the_leaving_atom": 76}]}, {"point": "intermediate 2", "what": "an intermediate with the bond whole, and a new group other than water on the metal", "molecules": "In₂C₂H₁₄O₁₃ + H₂O", "free_energy_at_25_C_kJ_per_mol": {"ωB97M-V": -150.4, "PBE0-D3(BJ)": -130.0, "r²SCAN-D4": -154.7, "LC-ωPBE-D3(BJ)": -142.2, "ωB97M-V in C-PCM": -168.5}, "energy_without_thermal_terms_by_ωB97M-V_kJ_per_mol": -220.1, "centre": "In6", "centre's_charge": 1.58, "centre's_neighbours": [{"atoms": "In6–O5", "group": "OH(In), which leaves", "length_ang": 2.137, "bond_order": 0.39, "charge": -0.9, "hydrogen_bonds_accepted": 0}, {"atoms": "In6–O7", "group": "OH", "length_ang": 2.088, "bond_order": 0.52, "charge": -0.95, "hydrogen_bonds_accepted": 1, "angle_from_the_leaving_atom": 99}, {"atoms": "In6–O8", "group": "OH₂", "length_ang": 2.224, "bond_order": 0.31, "charge": -0.76, "hydrogen_bonds_accepted": 0, "angle_from_the_leaving_atom": 98}, {"atoms": "In6–O9", "group": "OH₂", "length_ang": 2.316, "bond_order": 0.25, "charge": -0.71, "hydrogen_bonds_accepted": 0, "angle_from_the_leaving_atom": 86}, {"atoms": "In6–O12", "group": "O(C)", "length_ang": 2.197, "bond_order": 0.34, "charge": -0.67, "hydrogen_bonds_accepted": 0, "angle_from_the_leaving_atom": 157}, {"atoms": "In6–O15", "group": "O(C)", "length_ang": 2.218, "bond_order": 0.3, "charge": -0.64, "hydrogen_bonds_accepted": 1, "angle_from_the_leaving_atom": 85}]}, {"point": "saddle 3", "what": "Between the two ends of its descents, In6–O5 breaks.", "unstable_mode_per_cm": "66i", "that_mode_mostly_changes": ["O5–In6"], "free_energy_at_25_C_kJ_per_mol": {"ωB97M-V": -96.2, "PBE0-D3(BJ)": -79.5, "r²SCAN-D4": -103.5, "LC-ωPBE-D3(BJ)": -85.7, "ωB97M-V in C-PCM": -112.2}, "energy_without_thermal_terms_by_ωB97M-V_kJ_per_mol": -183.3, "centre": "In6", "centre's_charge": 1.6, "centre's_neighbours": [{"atoms": "In6–O5", "group": "OH(In), which leaves", "length_ang": 2.914, "bond_order": 0.09, "charge": -0.89, "hydrogen_bonds_accepted": 1}, {"atoms": "In6–O8", "group": "OH₂", "length_ang": 2.241, "bond_order": 0.29, "charge": -0.75, "hydrogen_bonds_accepted": 0, "angle_from_the_leaving_atom": 57}, {"atoms": "In6–O12", "group": "O(C)", "length_ang": 2.2, "bond_order": 0.34, "charge": -0.67, "hydrogen_bonds_accepted": 0, "angle_from_the_leaving_atom": 76}, {"atoms": "In6–O15", "group": "O(C)", "length_ang": 2.225, "bond_order": 0.3, "charge": -0.64, "hydrogen_bonds_accepted": 1, "angle_from_the_leaving_atom": 73}, {"atoms": "In6–O16", "group": "OH", "length_ang": 2.054, "bond_order": 0.61, "charge": -0.99, "hydrogen_bonds_accepted": 0, "angle_from_the_leaving_atom": 168}, {"atoms": "In6–O17", "group": "OH", "length_ang": 2.107, "bond_order": 0.47, "charge": -0.89, "hydrogen_bonds_accepted": 2, "angle_from_the_leaving_atom": 82}]}, {"point": "the products' complex", "molecules": "InC₂H₆O₈⁻ + InH₈O₅⁺ + H₂O", "free_energy_at_25_C_kJ_per_mol": {"ωB97M-V": -116.6, "PBE0-D3(BJ)": -106.2, "r²SCAN-D4": -124.6, "LC-ωPBE-D3(BJ)": -111.8, "ωB97M-V in C-PCM": -127.0}, "energy_without_thermal_terms_by_ωB97M-V_kJ_per_mol": -191.8, "centre": "In6", "centre's_charge": 1.57, "centre's_neighbours": [{"atoms": "In6–O5", "group": "OH(In), which leaves", "length_ang": 4.047, "bond_order": 0, "charge": -0.91, "hydrogen_bonds_accepted": 1}, {"atoms": "In6–O3", "group": "OH₂", "length_ang": 2.249, "bond_order": 0.29, "charge": -0.76, "hydrogen_bonds_accepted": 0}, {"atoms": "In6–O8", "group": "OH₂", "length_ang": 2.324, "bond_order": 0.24, "charge": -0.72, "hydrogen_bonds_accepted": 0}, {"atoms": "In6–O12", "group": "O(C)", "length_ang": 2.23, "bond_order": 0.32, "charge": -0.66, "hydrogen_bonds_accepted": 0}, {"atoms": "In6–O15", "group": "O(C)", "length_ang": 2.228, "bond_order": 0.29, "charge": -0.62, "hydrogen_bonds_accepted": 1}, {"atoms": "In6–O16", "group": "OH", "length_ang": 2.074, "bond_order": 0.58, "charge": -1.0, "hydrogen_bonds_accepted": 0}, {"atoms": "In6–O17", "group": "OH", "length_ang": 2.124, "bond_order": 0.43, "charge": -0.87, "hydrogen_bonds_accepted": 2}], "imaginary_modes_counted_as_real_per_cm": ["76i"]}], "barrier": {"at_25_C_kJ_per_mol": {"ωB97M-V": 54.3, "PBE0-D3(BJ)": 50.5, "r²SCAN-D4": 51.3, "LC-ωPBE-D3(BJ)": 56.5, "ωB97M-V in C-PCM": 56.2}, "range_over_the_methods_kJ_per_mol": 6.0, "that_range_as_percent_of_ωB97M-V's_barrier": 11, "by_ωB97M-V_it_runs": "from intermediate 2 to saddle 3", "its_parts_by_ωB97M-V_kJ_per_mol": {"energy_in_a_vacuum": -13.6, "the_continuum": 50.4, "zero_point_energy": 9.1, "thermal_enthalpy": -7.1, "minus_T_times_entropy": 15.5}, "the_same_rise_by_the_structures'_B3LYP-D4_kJ_per_mol": 54.8}, "rates": [{"celsius": 25, "barrier_by_ωB97M-V_kJ_per_mol": 54.3, "log10_of_the_rate_per_second_with_1_mol_per_L_of_etchant": {"ωB97M-V": 3.3, "PBE0-D3(BJ)": 3.9, "r²SCAN-D4": 3.8, "LC-ωPBE-D3(BJ)": 2.9, "ωB97M-V in C-PCM": 2.9}}, {"celsius": 80, "barrier_by_ωB97M-V_kJ_per_mol": 56.6, "log10_of_the_rate_per_second_with_1_mol_per_L_of_etchant": {"ωB97M-V": 4.5, "PBE0-D3(BJ)": 5.0, "r²SCAN-D4": 4.9, "LC-ωPBE-D3(BJ)": 4.2, "ωB97M-V in C-PCM": 4.2}}], "net_reaction": {"about": "That bond's reaction with the neutral reagent, between separate molecules in the continuum with no explicit water, each at 1 mol/L but for water, which is pure. The form of [OH][In]([OH])(<-[OH2])[O][In]([OH])([OH])<-[OH2] that is used has OH(In) and OH(In)(In) in place of the named form's O(In)(In) and OH₂(In), since none was found that is clearly lower by ωB97M-V. Against eight measured equilibria, ωB97M-V's net reactions are 28 kJ/mol (109%) too favourable for the four in which HF replaces a borate's OH, and 6 (47%) off on average for the rest.", "smiles": "O=C(O)C(=O)O + [OH][In]([OH])(<-[OH2])[O][In]([OH])([OH])<-[OH2] >> O=C(O)C(=O)[O][In]([OH])([OH])<-[OH2] + [OH][In]([OH])([OH])<-[OH2]", "free_energy_at_25_C_kJ_per_mol": {"ωB97M-V": -10.2, "PBE0-D3(BJ)": -9.4, "r²SCAN-D4": -6.4, "LC-ωPBE-D3(BJ)": -9.5, "CCSD(T)": -10.6, "ωB97M-V in C-PCM": 0.1}, "energy_without_thermal_terms_by_ωB97M-V_kJ_per_mol": 7.6}, "other_saddles_or_held_points": {"about": "These are the structures' own B3LYP-D4 energies, with no thermal terms, above the reactants' complex. None is on the paths above.", "list": [{"between": ["the products' complex", "intermediate 1"], "is_a_saddle": true, "energy_kJ_per_mol": 51.1, "changing_bonds_ang": ["O–In 2.64", "In–O 2.28"]}]}, "starts_in_the_search": 7219, "series": ["M(OH)₂(H₂O)–OM(OH)₂(H₂O), in which what changes is the element M", "In(OH)₂(H₂O) bound to a metal through O, in which what changes is the group that leaves", "In(OH)₂(H₂O)–OIn(OH)₂(H₂O) with each etchant"], "structures_ang": {"the separate cluster": ["O 0.322 1.838 3.271", "In 0.537 1.237 1.348", "O 1.541 2.060 -0.217", "O 1.267 -0.824 1.585", "O -1.245 0.577 0.370", "In -0.916 -0.709 -1.333", "O 0.227 0.681 -2.341", "O 0.391 -2.078 -0.445", "O -2.656 -1.521 -2.023", "H 0.375 2.805 3.319", "H 1.168 1.620 -1.017", "H 0.954 -1.406 0.780", "H 2.234 -0.898 1.639", "H 0.788 0.245 -3.000", "H -0.058 -2.907 -0.220", "H -1.901 0.219 0.989", "H -3.028 -0.939 -2.705"], "the reactants' complex": ["O 2.852 3.097 -1.451", "In 1.853 1.640 -0.403", "O 2.012 0.834 1.509", "O 3.214 0.048 -1.295", "O 0.100 0.669 -1.157", "In -1.573 0.351 0.178", "O -3.148 0.897 -1.374", "O -1.714 2.322 0.863", "O -1.868 -1.657 -0.732", "O 0.124 -3.012 1.591", "C 0.766 -3.537 0.633", "O 0.958 -4.759 0.452", "C 1.363 -2.567 -0.405", "O 0.597 -2.140 -1.319", "O 2.574 -2.255 -0.272", "O 0.597 3.291 0.465", "O -3.338 -0.336 1.456", "O -0.280 -0.429 1.767", "H 3.571 2.693 -1.960", "H 2.728 0.182 1.537", "H 2.976 -0.880 -0.968", "H 3.170 0.016 -2.264", "H -0.111 -1.421 1.683", "H -1.955 2.343 1.801", "H 0.626 0.024 1.712", "H -2.246 -2.296 -0.106", "H -3.081 0.397 -2.206", "H -0.364 2.960 0.654", "H 0.521 4.053 -0.130", "H -3.127 1.835 -1.627", "H -4.115 0.246 1.393", "H -3.123 -0.381 2.403", "H -0.951 -2.007 -0.983", "H 0.389 -0.222 -1.446"], "saddle 1": ["O 0.137 0.087 4.027", "In 0.114 -0.249 1.789", "O -2.099 -0.611 1.735", "O 0.361 -2.373 2.551", "O 0.262 -1.107 -0.163", "In 1.112 0.041 -1.753", "O 2.941 0.281 -0.717", "O 1.118 0.525 -3.752", "O 0.459 2.039 -1.055", "O -3.658 1.783 -3.126", "C -2.600 1.751 -2.460", "O -1.698 2.642 -2.443", "C -2.352 0.516 -1.569", "O -1.527 -0.343 -1.991", "O -2.981 0.463 -0.478", "O 2.319 -0.113 1.710", "O 1.630 -2.088 -2.581", "O -0.122 1.802 1.466", "H -0.376 -0.551 4.553", "H -2.460 -0.280 0.847", "H 0.250 -3.025 1.838", "H -0.255 -2.642 3.254", "H -1.042 2.061 1.620", "H -0.363 2.319 -1.563", "H 0.201 2.005 -0.072", "H 0.595 1.330 -3.877", "H -2.328 -1.553 1.789", "H 2.681 0.609 2.247", "H 2.635 0.054 0.726", "H 3.600 -0.363 -1.019", "H 2.211 -2.074 -3.360", "H 2.073 -2.663 -1.935", "H -0.198 0.966 4.276", "H -0.641 -1.236 -0.516"], "intermediate 1": ["O 2.521 -2.751 1.734", "In 0.973 -1.548 1.084", "O -2.963 0.597 -1.321", "O 0.935 -2.417 -0.982", "O -0.730 -0.418 0.449", "In -0.656 0.730 -1.388", "O -0.600 -3.122 1.726", "O -1.225 1.959 -3.251", "O 0.662 -0.620 3.146", "O -0.872 4.397 0.982", "C -0.632 3.214 0.698", "O -1.009 2.651 -0.393", "C 0.154 2.368 1.717", "O -0.537 1.623 2.472", "O 1.403 2.468 1.716", "O 1.416 1.128 -1.588", "O -0.527 -1.040 -2.553", "O 2.348 0.121 0.554", "H -0.390 -4.028 1.443", "H -3.269 -0.207 -0.870", "H 1.815 -2.503 -1.381", "H 0.344 -1.898 -1.660", "H 2.043 0.504 -0.360", "H -0.660 1.762 -4.017", "H 2.176 0.878 1.160", "H 0.266 0.298 3.031", "H -3.380 0.577 -2.199", "H 1.754 0.681 -2.378", "H 1.496 -0.500 3.628", "H -1.477 -2.931 1.353", "H -1.396 -1.457 -2.656", "H -1.142 2.917 -3.107", "H 2.170 -3.602 2.035", "H -1.013 0.169 1.174"], "saddle 2": ["O 1.064 -1.643 -2.767", "In 0.740 -1.232 1.333", "O 1.825 0.426 2.433", "O -0.478 -2.660 0.111", "O -0.830 0.176 0.960", "In -1.626 0.819 -0.920", "O -0.822 1.680 -2.872", "O -1.324 -1.113 -1.736", "O -3.687 0.894 -1.025", "O -0.287 4.683 0.442", "C -0.363 3.504 0.080", "O -1.446 2.918 -0.283", "C 0.918 2.624 0.066", "O 1.708 2.726 1.028", "O 1.030 1.827 -0.913", "O 1.903 -0.616 -0.450", "O 2.136 -2.597 2.006", "O -0.544 -1.712 3.199", "H 0.118 -1.479 -2.491", "H 1.883 1.270 1.908", "H -2.096 -1.380 -2.257", "H -1.201 -3.053 0.626", "H -0.021 -1.868 4.003", "H -0.916 -2.111 -0.638", "H -1.182 -1.016 3.430", "H -3.993 1.775 -0.763", "H 2.738 0.182 2.655", "H 1.692 0.343 -0.638", "H 1.662 -1.094 -1.294", "H 0.068 1.927 -2.532", "H -0.672 0.998 -3.548", "H 1.725 -3.471 2.080", "H 1.141 -2.603 -2.865", "H -0.867 0.874 1.631"], "intermediate 2": ["O 1.138 -1.485 1.474", "In 2.067 -0.149 0.145", "O 1.490 1.445 1.690", "O 2.255 -1.908 -1.316", "O 0.329 0.493 -0.995", "In -1.694 0.255 -0.348", "O -2.307 -1.193 -1.722", "O -1.349 -1.337 1.165", "O -2.190 2.007 -1.780", "O -4.498 2.012 2.260", "C -3.530 1.608 1.611", "O -3.591 0.800 0.617", "C -2.092 2.104 2.011", "O -1.954 2.851 2.979", "O -1.138 1.674 1.263", "O 3.459 1.032 -0.837", "O 4.004 -0.835 1.277", "O -0.179 -2.802 -1.907", "H -0.318 -1.454 1.307", "H 1.937 2.290 1.525", "H 1.342 -2.230 -1.585", "H 2.704 -1.655 -2.138", "H -0.976 -2.192 -1.894", "H -1.682 -2.196 0.860", "H -0.246 -3.305 -2.732", "H -2.926 2.559 -1.465", "H 0.513 1.634 1.610", "H 2.992 1.578 -1.487", "H 3.851 -1.043 2.214", "H -2.543 -0.778 -2.565", "H 0.411 0.165 -1.904", "H -1.442 2.617 -1.899", "H 4.720 -0.178 1.268", "H 1.443 -2.387 1.298"], "saddle 3": ["O 1.594 -2.815 0.926", "In 0.358 -1.177 0.595", "O 1.297 0.094 2.253", "O -0.562 -2.012 -1.318", "O -1.096 0.296 0.339", "In -0.711 1.861 -2.090", "O 0.717 -3.772 3.224", "O -2.613 0.777 -1.615", "O -1.098 -2.252 1.987", "O -1.042 4.351 1.286", "C -0.757 3.586 0.362", "O -1.502 3.322 -0.647", "C 0.619 2.841 0.386", "O 1.256 2.769 1.444", "O 0.986 2.323 -0.728", "O -0.852 2.963 -3.818", "O 0.160 0.059 -2.747", "O 1.894 -0.215 -0.790", "H 1.205 -3.516 2.388", "H 1.395 1.043 1.997", "H -0.123 -2.821 -1.629", "H -0.375 -1.305 -2.015", "H 1.441 -0.211 -1.683", "H -2.767 0.020 -2.204", "H 1.881 0.749 -0.583", "H -1.611 -1.651 2.552", "H 2.184 -0.208 2.509", "H -1.162 3.857 -3.604", "H -0.587 -2.857 2.594", "H 0.586 -4.731 3.169", "H 0.289 0.055 -3.707", "H -2.218 0.403 -0.752", "H 2.517 -2.577 0.750", "H -1.302 0.752 1.167"], "the products' complex": ["O -0.842 -4.152 1.612", "In -0.736 -2.176 1.108", "O -2.254 1.161 -0.438", "O -1.081 -2.195 -1.100", "O -2.295 -0.814 1.182", "In -0.207 1.730 -1.173", "O 2.132 -1.725 -1.817", "O 2.041 2.197 -1.533", "O -0.151 -1.470 3.193", "O -0.114 3.830 2.518", "C -0.051 3.066 1.552", "O -0.289 3.371 0.334", "C 0.360 1.574 1.796", "O 0.460 1.144 2.953", "O 0.564 0.884 0.738", "O -0.797 3.059 -2.652", "O 0.038 -0.137 -2.155", "O 1.351 -1.626 0.710", "H 2.977 -1.260 -1.913", "H -2.262 0.361 0.210", "H -0.661 -2.956 -1.531", "H -0.674 -1.360 -1.546", "H 1.676 -1.780 -0.228", "H 2.586 1.964 -0.762", "H 1.285 -0.636 0.783", "H 0.152 -0.518 3.150", "H -2.859 0.930 -1.160", "H -0.822 2.602 -3.506", "H 0.591 -1.970 3.571", "H 1.426 -1.056 -2.049", "H -0.227 -0.046 -3.083", "H 2.208 3.142 -1.688", "H -1.122 -4.670 0.842", "H -2.402 -0.468 2.081"]}, "run_times": ["search by a learned potential (OrbMol-v2) plus a model of solvation (34 atoms): 955 s on 32 vCPUs (Intel Xeon).", "convergence of saddles, with the descents to their ends, by B3LYP-D4 in C-PCM water, in PySCF, 10 runs (34 atoms): 786 to 2,111 s each on 16 vCPUs (AMD EPYC, Intel Xeon).", "relaxation of the lowest candidates by B3LYP-D4 in C-PCM water, in PySCF, 12 runs (34 atoms): 284 to 1,316 s each on 16 vCPUs (AMD EPYC, Intel Xeon).", "search by a learned potential (OrbMol-v2) plus a model of solvation, 8 runs (15 to 34 atoms): 74 to 2,426 s each on 16 vCPUs (AMD EPYC, Intel Xeon).", "vibrations by B3LYP-D4 in C-PCM water, in PySCF, 18 runs (34 atoms): 754 to 1,484 s each on 32 vCPUs (AMD EPYC, Intel Xeon).", "def2-TZVPD single points in PySCF, in four functionals in SMD water, and in ωB97M-V also in C-PCM and a vacuum, 20 runs (34 atoms): 802 to 1,245 s each on 16 vCPUs (AMD EPYC, Intel Xeon).", "relaxation of the lowest candidates by B3LYP-D4 in C-PCM water, in PySCF, 3 runs (15 to 17 atoms): 216 to 344 s each on 8 vCPUs (AMD EPYC, Intel Xeon).", "vibrations by B3LYP-D4 in C-PCM water, in PySCF, 5 runs (15 to 17 atoms): 163 to 355 s each on 16 vCPUs (AMD EPYC).", "def2-TZVPD single points in PySCF, in four functionals in SMD water, and in ωB97M-V also in C-PCM and a vacuum, 7 runs (8 to 17 atoms): 79 to 475 s each on 4 vCPUs (AMD EPYC, Intel Xeon).", "relaxation of the lowest candidates by B3LYP-D4 in C-PCM water, in PySCF, 5 runs (8 to 17 atoms): 131 to 302 s each on 4 vCPUs (AMD EPYC, Intel Xeon).", "search by a learned potential (OrbMol-v2) plus a model of solvation, 2 runs (8 to 10 atoms): 61 to 211 s each on 4 vCPUs (AMD EPYC).", "vibrations by B3LYP-D4 in C-PCM water, in PySCF, 2 runs (8 to 10 atoms): 72 to 196 s each on 4 vCPUs (AMD EPYC)."]}